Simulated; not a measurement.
{"formula": "CoGaAsO", "space_group": "P4/nmm", "property": "plasma frequency and Fermi velocity", "method": {"name": "r²SCAN", "program": "The DFT code and BoltzTraP2 26.3.1", "known_error": "In our tests on 28 metals, its plasma frequencies missed the measured ones by 13% in the median and were mostly too high, most of all in the magnets Fe and FeSn, at 1.7 and 2.6 times the measured."}, "notes": ["BoltzTraP2 interpolated the bands from 546 irreducible k-points. The sums over the Fermi surface are at 300 K, without spin–orbit coupling. The plasma frequency is Drude's, unscreened. All electrons are taken to have one mean free path λ, which isn't calculated. Correlations that make electrons heavier are left out.", "These are the figures of the magnetic order that is given, and can change much with that order."], "caution": "The crystal's structure or ground state is in some doubt; see the notes after the results.", "values": {"plasma_frequency_eV": 2.55, "rms_fermi_velocity_1e5_m_per_s": 3.46, "resistivity_times_mean_free_path_1e-16_ohm_m2": 29.6, "lowest_plasma_frequency_eV": 1.35, "highest_plasma_frequency_eV": 2.98, "resistivity_times_mean_free_path_along_best_axis_1e-16_ohm_m2": 22.6, "resistivity_times_mean_free_path_along_worst_axis_1e-16_ohm_m2": 76.7}, "structure": {"origin_choice": 2, "cell": {"a": 3.621, "c": 9.542}, "sites": [["Co", "2a", 0.75, 0.25, 0], ["Ga", "2c", 0.25, 0.25, 0.4103], ["As", "2c", 0.25, 0.25, 0.8544], ["O", "2b", 0.75, 0.25, 0.5]], "relaxed_in": "r²SCAN", "starting_structure": "a calculated one from the Open Quantum Materials Database"}, "ground_state": {"method": "r²SCAN", "program": "dft", "energy_above_hull_meV_per_atom": 436, "magnetic_order": "antiferromagnetic"}, "notes_on_the_results": {"notes": ["The plasma frequency is 2.98 eV in the ab plane and 1.35 along c, with a root mean square of 2.55. On their own k-mesh, these sums have 0.33 states per eV and atom at the Fermi level.", "The resistivity times λ is 22.6 × 10⁻¹⁶ Ω m² in the ab plane and 76.7 along c, with a harmonic mean of 29.6.", "The remaining notes are on the crystal's structure and ground state.", "DFT often gives a metal weak moments that the real one lacks, so this one's may not be real."]}, "run_times": {"this_property": ["r²SCAN single point with band energies, 7 runs (16 atoms, 392 k-points, spin-polarised): from 23 s (bands at 45 k-points) to 64 s (bands at 320 k-points) on 16 vCPUs (AMD EPYC), summing to 5.2 min.", "BoltzTraP2, band interpolation and Boltzmann transport, 4 runs (16 atoms, 24 bands): from 5 s (45 irreducible k-points) to 8 s (546 irreducible k-points) on 4 vCPUs (AMD EPYC), summing to 24 s.", "Together these used 85 vCPU-minutes."]}}